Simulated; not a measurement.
{"property": "formation energy and charge levels of a defect in a 2D semiconductor or insulator", "host": "monolayer WTe₂ (2H)", "formula": "WTe2", "defect": "an adatom of Ni", "symbol": "Ni_ad", "series": ["Adatoms on monolayer WTe₂, with what is put in changing", "Monolayers with Ni as an adatom, with the host changing"], "method": "Plane-wave PAW DFT in our DFT code, on a free-standing monolayer that repeats only in its plane, with no symmetry and no vibrations. r²SCAN+rVV10 made 102 rough relaxations in a cell of 36 sites at one k-point, from different sites, remade bonds, random moves and net spins, and from the lowest neutral shapes among 120 relaxations in the learned potential PET-MAD and in another. r²SCAN+rVV10 relaxed the lowest few at each charge in the main cell of 108 sites at Γ, and HSE06, which has no dispersion here, relaxed the lowest few of those, and each charge's shape at the next. r²SCAN+rVV10 also tried HSE06's lowest. rev-vdW-DF2 relaxed only r²SCAN+rVV10's lowest, or failing that HSE06's. Each of these three functionals has its own lattice, which is held. Forces were brought under 0.025 eV/Å. The charges from −2 to +2 were tried. The screened hybrid is a single point on HSE06's structure. It is r²SCAN with a share of exact exchange that follows the sheet's calculated screening, from 5% at short range to 100% at long range. Spin–orbit coupling is only in the values that name it, which are single points with any moment along the normal. Each listed charge's lowest state in the main cell was tested by our DFT code's search for lower electronic states. A charged cell is corrected to a lone defect by our own form of the dielectric-slab correction (after Komsa and others, Phys. Rev. X 4, 031044), with r²SCAN+rVV10's static polarisabilities and the far atoms' potentials.", "lab_check_and_known_error": "This kind missed its lab check for levels, sites and ionisation energies, and passed it for the type of doping. The levels were measured by tunnelling in Mo and W dichalcogenides on substrates, while these sheets are free, and are themselves uncertain by 0.1 to 0.35 eV. With spin–orbit shifts added, HSE06's one-electron levels missed 21 measured depths by 0.30 eV on average (14% of the gap, against a mark of 10%), mostly by being shallower, and ordered 87% of clearly different pairs rightly. Its charge transition levels missed 12 by 0.29 eV (15%), the screened hybrid's by 0.27 (14%), and both ordered only 55% rightly. HSE06 had the measured type of doping in 24 of 26 cases, and the site, shape or spin in 10 of 14, some of them measured on thicker crystals, and two hosts' ionisation energies missed by 3% on average. Before doubtful measurements were set aside those were 25 of 29, 10 of 15 and, for three hosts, 6%. No formation energy was checked against a measurement. In r²SCAN+rVV10, and mostly in Mo and W dichalcogenides, a cell about twice as large moved formation energies and levels by 0.02 eV on average (under 1% of the mean energy or gap), though a shallow carrier's can move by 0.2. In that functional VASP repeated 49 formation energies to 0.02 eV on average (0.7% of their mean size), and 99 levels to under 0.01 eV (0.3% of the gap). In 59 cases from across this kind, a search with three times the starts found an HSE06 state that was over 0.1 eV lower (4% of a typical gap) at 10 of 195 charges, by up to 0.85 eV, though at none in a Mo or W dichalcogenide.", "definitions": "A defect counts as named while its guests stay near their sites and no other atom leaves its own by most of a bond. Other defects of the same atoms, such as swaps, weren't searched in full. Charge transition levels are thermodynamic, between the lowest shapes and spins found at each charge, and include the weakly screened energy of charging a sheet in vacuum. Of the band gaps, only the screened hybrid's and G₀W₀'s have that energy too, so a level just beyond another method's edge (a negative depth) can be inside a free sheet's gap. The screened hybrid's depths can be a few tenths of an eV too large, as its gap is mostly wider than G₀W₀'s and lacks spin–orbit coupling. A substrate or a dielectric would narrow the gap, and make donors and acceptors shallower. A carrier spreads over the cell if its mean weight on the outer half of the atoms is over 60% of that on all. A charge that is only such a carrier isn't counted, and a method that doesn't hold a charge has no value for its levels. A defect that is positive at mid-gap acts as a donor, and one that is negative as an acceptor, while a neutral one may still be a deep trap. There two charges are given where a level lies within 0.1 eV, and a neutral defect's spread carrier counts as given up. The screening length is 2π times the in-plane polarisability. One-electron levels are Kohn–Sham eigenvalues above that method's valence band, aligned by the far atoms with no charge correction. They're among the ten bands on either side of the last filled one, less those that spread over the cell. Without spin or spin–orbit coupling each holds two electrons. HSE06's solid reservoirs have r²SCAN+rVV10's cells, which are scaled to its own minimum unless they hold layers, chains or molecules. In a limit that is rich in one of the host's elements, the monolayer sets the other's, and no further compound is considered. A method in which the monolayer is unstable against its elements has no such limits. Heights count from the bent sheet, and nearest atoms are in Å from the defect's middle, with z along the normal. Moments are Hirshfeld's. A small v is a vacancy.", "notes": ["This semiconducting 2H form of WTe₂ is metastable. In r²SCAN+rVV10 the 1T′ monolayer is 0.12 eV lower for each formula unit.", "The functionals differ over magnetic metals, and HSE06 suits them least, so formation energies from metallic Ni are less sure, though the levels don't rest on that. In HSE06, r²SCAN+rVV10 and rev-vdW-DF2 that metal has 0.9, 0.7 and 0.6 μB, and a cohesion of 3.4, 4.8 and 4.9 eV an atom.", "In HSE06 and r²SCAN+rVV10 neutral Ni_ad is metastable, since the same atoms are lower as another defect, which is described at the end. No barrier between them was calculated, and no other neutral value is of that form.", "At the charge +2, r²SCAN+rVV10 didn't hold a further hole at the defect.", "At the charge +1, HSE06 didn't hold a further hole at the defect.", "At the charge -1, HSE06 didn't hold a further electron at the defect.", "In HSE06 the level to the charge -2 lies well inside the conduction band, and isn't listed."], "host_values": {"lattice_constants_Å": {"HSE06": [3.52], "r²SCAN+rVV10": [3.538], "rev-vdW-DF2": [3.541]}, "bonds_in_HSE06_Å": {"W–Te": [2.71]}, "band_gap_eV": {"HSE06": 1.53, "screened hybrid": 1.9, "r²SCAN+rVV10": 1.18, "rev-vdW-DF2": 1.1, "r²SCAN+rVV10 with spin–orbit coupling": 0.86, "G₀W₀ from r²SCAN, on HSE06's structure": 1.71}, "valence_band_from_the_vacuum_eV": {"HSE06": -5.0, "screened hybrid": -5.2, "r²SCAN+rVV10": -4.88, "rev-vdW-DF2": -4.9, "r²SCAN+rVV10 with spin–orbit coupling": -4.59}, "static_screening_length_in_r²SCAN+rVV10_Å": 61.4, "carriers_trapped_by_the_perfect_sheet": {"about": "In the same cells and methods, the sheet with no defect was searched for a pair of holes or of electrons that traps itself, from joined atoms and broken bonds, and in HSE06 for a single carrier, from a few distortions. A positive depth means that they are lower trapped than in the band, and a negative one that the state is metastable. No barrier to trapping was calculated, and none of this was checked against a measurement.", "states": [{"carriers": "an electron", "structure_in_HSE06": "No bond is made or broken. The largest moment is 0.49 μB, on W.", "transition": "(0/-1)", "below_the_conduction_band_eV": {"HSE06": -0.28, "screened hybrid": -0.08}}]}, "formation_energy_eV_per_formula_unit": {"HSE06": -0.39, "r²SCAN+rVV10": 0.01, "rev-vdW-DF2": 0.06}}, "formation_energy_when_neutral_eV": {"caution": "Some of these results are doubtful; see the notes after them.", "from fcc Ni": {"HSE06": 1.8, "r²SCAN+rVV10": 2.05, "rev-vdW-DF2": 1.9}, "notes_on_the_results": {"caution": ["At the charge 0 the same atoms were 1.1 eV lower as another defect, in HSE06, which isn't counted."]}}, "energy_released_as_the_free_neutral_atom_joins_the_sheet_eV": {"HSE06": 1.57, "r²SCAN+rVV10": 2.79, "rev-vdW-DF2": 2.98}, "charge_with_the_Fermi_level_at_mid_gap": {"HSE06": "0", "screened hybrid": "0", "r²SCAN+rVV10": "0", "rev-vdW-DF2": "0"}, "charges_stable_within_the_gap": {"HSE06": [0], "screened hybrid": [0]}, "charge_transition_levels": [], "agreement_of_the_methods": "HSE06, r²SCAN+rVV10 and rev-vdW-DF2 agree on the sign of the formation energy from the elements, and span 0.25 eV, or 12% of the largest. HSE06, screened hybrid, r²SCAN+rVV10 and rev-vdW-DF2 agree on its charge at mid-gap.", "states": [{"charge": 0, "method": "HSE06", "net_spin_μB": 0, "structure": "One Ni lies 0.93 Å beyond the sheet's outer plane of atoms, in line with a site of W along the normal, with 3 Te at 2.36 Å and 1 W at 2.66 Å.", "Bader_charges_e": ["Ni -0.11"], "one_electron_levels_in_the_gap_eV": {"HSE06": [], "r²SCAN+rVV10 with spin–orbit coupling": []}, "nearest_atoms": ["Ni 0.00 0.00 2.79", "Te 0.00 2.18 1.88", "Te 1.89 -1.09 1.88", "Te -1.89 -1.09 1.88", "W 0.00 0.00 0.13", "Te -3.54 2.04 1.85", "Te 3.54 2.04 1.85", "Te 0.00 -4.09 1.85"]}], "lowest_neutral_shapes_of_the_search": [{"method": "r²SCAN+rVV10, roughly, in the small cell", "above_the_lowest_eV": 0.0, "net_spin_μB": 0, "structure": "One Ni lies 0.88 Å beyond the sheet's outer plane of atoms, in line with a site of W along the normal, with 3 Te at 2.35 Å and 1 W at 2.63 Å."}, {"method": "r²SCAN+rVV10, roughly, in the small cell", "above_the_lowest_eV": 1.18, "net_spin_μB": 2, "structure": "One Ni lies 1.20 Å beyond the sheet's outer plane of atoms, in line with a site of W along the normal, with 3 Te at 2.44 (×2) and 2.49 Å and 1 W at 2.95 Å."}, {"method": "r²SCAN+rVV10, roughly, in the small cell", "above_the_lowest_eV": 1.45, "net_spin_μB": 2, "structure": "One Ni lies 1.61 Å beyond the sheet's outer plane of atoms, in a hollow, with 3 Te at 2.59 Å."}], "the_same_neutral_atoms_as_another_defect": {"lower_by_eV": {"HSE06": 1.08, "r²SCAN+rVV10": 1.37}, "method": "HSE06", "net_spin_μB": 0, "structure": "One Ni lies 0.68 Å from the sheet's middle plane, in a hollow, with 3 W at 2.38 Å and 6 Te at 2.46 (×3) and 3.11 (×3) Å."}, "run_times": ["r²SCAN+rVV10 single point in our DFT code (36 atoms): 15 s on 4 vCPUs (AMD EPYC).", "r²SCAN+rVV10 rough relaxations of the search, up to eight in turn, in our DFT code, 20 runs (37 atoms): 84 to 3,550 s each on 4 vCPUs (AMD EPYC 9755).", "relaxations with a learned potential, and not DFT (37 atoms): 4 s on one shared H100.", "relaxations with the learned potential PET-MAD, and not DFT (37 atoms): 152 s on 16 vCPUs (AMD EPYC).", "r²SCAN+rVV10 single point in our DFT code, 4 runs (108 to 109 atoms): 45 to 105 s each on 16 vCPUs (AMD EPYC, AMD EPYC 9755, Intel Xeon 6975P-C).", "r²SCAN+rVV10 relaxation in our DFT code, 14 runs (109 atoms): 118 to 823 s each on 16 vCPUs (AMD EPYC 9755, Intel Xeon 6975P-C, Intel Xeon Platinum 8488C).", "HSE06 single point in our DFT code (108 atoms): 13 s on one H100.", "HSE06 relaxation in our DFT code, 6 runs (109 atoms): 14 to 42 s each on one H100.", "r²SCAN+rVV10 search for a lower electronic state in our DFT code, 3 runs (109 atoms): 847 to 1,258 s each on 16 vCPUs (AMD EPYC 9755, Intel Xeon 6975P-C).", "HSE06 search for a lower electronic state in our DFT code, 3 runs (109 atoms): 67 to 256 s each on one H100.", "screened hybrid single point in our DFT code (108 atoms): 33 s on one H200.", "screened hybrid single point with a search for a lower electronic state in our DFT code, 2 runs (109 atoms): 55 to 66 s each on one H100.", "rev-vdW-DF2 single point in our DFT code (108 atoms): 26 s on 16 vCPUs (AMD EPYC).", "rev-vdW-DF2 relaxation with a search for a lower electronic state in our DFT code, 2 runs (109 atoms): 123 to 174 s each on 16 vCPUs (AMD EPYC 9755, Intel Xeon 6975P-C).", "r²SCAN+rVV10 spin–orbit single point in our DFT code (108 atoms): 17 s on one H200.", "r²SCAN+rVV10 spin–orbit single point with a search for a lower electronic state in our DFT code, 2 runs (109 atoms): 27 to 28 s each on one H100."]}